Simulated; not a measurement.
{"formula": "Ce5Th3N8", "space_group": "R-3m", "property": "band gap", "method": {"name": "HSE06, without phonons or spin–orbit coupling", "program": "dft", "known_error": "In our tests HSE06 left no gap in two magnets that are measured to have one of about 1 eV or more."}, "notes": ["The calculation keeps the crystal's symmetry, so it could miss a gap that needs orbitals or charges to order, or atoms to pair.", "The remaining notes are on the crystal's structure and ground state.", "r²SCAN leaves the 4f electron of trivalent Ce at the Fermi level, which can make an insulator a metal. A partly filled 4f shell has several states in r²SCAN, and a calculation can end in one that is up to 0.1 eV per atom above the lowest.", "r²SCAN can give a metal moments that are too large, or that the real one lacks, and can choose the wrong order."], "caution": "Some of these results are doubtful; see the notes after them.", "values": {"band_gap_eV": 0.0, "sizes_of_the_largest_moments_within_atomic_spheres_μB": {"Ce": 0.92}}, "structure": {"cell": {"a": 7.273, "c": 17.75}, "sites": [["Ce", "3a", 0, 0, 0], ["Ce", "3b", 0, 0, 0.5], ["Ce", "9d", 0.5, 0, 0.5], ["Th", "9e", 0.5, 0, 0], ["N", "6c", 0, 0, 0.2528], ["N", "18h", 0.1686, 0.8314, 0.0814]], "relaxed_in": "r²SCAN", "starting_structure": "a calculated one from the Alexandria database"}, "ground_state": {"method": "r²SCAN", "program": "dft", "energy_above_hull_meV_per_atom": 2, "band_gap_eV": 0.0, "band_gap_with_spin_orbit_eV": 0.0, "magnetic_order": "ferromagnetic", "kind_of_order_is_decided_in_this_method": false}, "notes_on_the_results": {"notes": ["Neither spin has a gap at the Fermi level in HSE06.", "HSE06's run for the gap ends with other moments than the ground state's: the net moment per formula unit goes from 4.23 to 4.93 μB.", "The remaining notes are on the crystal's structure and ground state.", "The magnetic order is undecided, since the lowest states are too close to rank with confidence."]}, "run_times": {"this_property": ["HSE06 single point with band energies (16 atoms, 4×4×4 k-mesh, bands at 8 k-points, spin-polarised): 16 min on 16 vCPUs (Intel Xeon).", "HSE06 single point with band energies (16 atoms, 4×4×4 k-mesh, bands at 8 k-points, spin-polarised): 3.6 min on 32 vCPUs (AMD EPYC).", "PBEsol+U single point, 2 runs (16 atoms, 2×2×2 k-mesh, spin-polarised): 7 to 15 s each on 4 vCPUs (AMD EPYC).", "PBEsol+U search for the lowest filling of the orbitals (16 atoms, 2×2×2 k-mesh, spin-polarised, light settings): 22 s on 4 vCPUs (AMD EPYC).", "Together these used 6.2 vCPU-hours."]}}